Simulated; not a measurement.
{"formula": "BaPtPb3", "space_group": "I4mm", "property": "electric field gradients and quadrupole couplings", "method": {"name": "r²SCAN", "program": "dft", "known_error": "These runs use's own PAW data, which differ from the ground state's."}, "notes": ["The gradients are for atoms at rest. Vzz is the tensor's principal value of largest size. A coupling is the size of eQVzz/h, for the isotope's tabulated quadrupole moment Q (Stone, IAEA, INDC(NDS)-0833, 2021). A site's number counts its element's sites in the structure's order.", "Spin–orbit coupling is left out, which can move the gradients at and beside Pt and Pb. In our tests it moved some heavy elements' by next to nothing, and Bi's in Bi₂Se₃ by over half.", "We haven't compared a gradient at Pt, Pb1 and Pb2 with measurement, so the known error doesn't cover it."], "caution": "Some of these results are doubtful; see the notes after them.", "values": {"sites": {"Ba": {"Vzz_1e21_V_per_m2": 1.69, "asymmetry": 0.0, "isotope": "137Ba", "quadrupole_coupling_size_MHz": 9.66, "highest_NQR_line_MHz": 4.83}, "Pt": {"Vzz_1e21_V_per_m2": -2.9, "asymmetry": 0.0, "Vzz_axis": "along c (towards a neighbouring Pb)"}, "Pb1": {"Vzz_1e21_V_per_m2": -20.5, "asymmetry": 0.0}, "Pb2": {"Vzz_1e21_V_per_m2": 40.1, "asymmetry": 0.02}}}, "structure": {"cell": {"a": 5.1, "c": 11.551}, "sites": [["Ba", "2a", 0, 0, 0], ["Pt", "2a", 0, 0, 0.3481], ["Pb", "2a", 0, 0, 0.5819], ["Pb", "4b", 0, 0.5, 0.2505]], "relaxed_in": "r²SCAN", "starting_structure": "a calculated one, made by putting other elements into a structure from the Materials Project or the Crystallography Open Database and relaxing it with the learned potential PET-OMat"}, "ground_state": {"method": "r²SCAN", "program": "dft", "energy_above_hull_meV_per_atom": 0, "magnetic_order": "none"}, "notes_on_the_results": {"notes": ["At Pt, a coarser mesh of k-points changes the gradient by 10%.", "By Löwdin's projections in the DFT code, Pt's d orbitals hold 9.12 electrons, and dxy + dx²−y² − (dxz + dyz)/2 − dz² is −0.06, with z along the axis of Vzz. These counts move charge from anions to cations, so they compare only between sites with like neighbours, and to about 0.03 electron. A positive imbalance makes Vzz more positive, but uneven p orbitals, which aren't counted, often outweigh it.", "The gradient at Pt is what is left of large parts that cancel.", "At Ba, Pb1 and Pb2, a coarser mesh of k-points may change the gradient by up to a quarter, or by 0.04 × 10²¹ V/m² where it is small."]}, "run_times": {"this_property": ["r²SCAN single point with electric field gradients (5 atoms, 3,087 k-points): 2.1 min on 4 vCPUs (Intel Xeon).", "r²SCAN single point with electric field gradients on a coarser k-mesh as a check (5 atoms, 1,600 k-points): 84 s on 4 vCPUs (Intel Xeon).", "r²SCAN single point (5 atoms, 600 k-points): 17 s on 4 vCPUs (Intel Xeon).", "Together these used 15 vCPU-minutes."]}}